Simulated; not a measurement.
{"material": "P6₃/mmc Be(0001) on P6/mmm BaAg₅(10-10)", "family": "joints between two conductors", "design": {"substrate": "BaAg5", "film": "Be", "fit": 1}, "method": "One abrupt interface between two stoichiometric slabs in vacuum, at 0 K, with the film strained to the substrate. Indices are on the axes of each space group's standard setting. Each crystal was relaxed beforehand in r²SCAN+rVV10 in VASP. The learned potential PET-MAD ranked its faces and endings, and with D3 chose the arrangement, and but for magnetic metals and some other magnets set the film's thinning and inner displacements and each slab's far face, which DFT holds as they are. r²SCAN+rVV10 in our DFT code (PAW, 480 eV, dipole correction) relaxed up to 6 Å on each side of the interface, and the same atoms of each slab alone, for up to three pairs of endings. The values are those of the pair with the highest work of separation less the cost of its two cuts, which is the potential's less what the bare slabs gain in DFT.", "check_against_measurements": {"summary": "The works were compared with published values for 30 pairs. The 6 pairs of solid elements, whose values rest on estimated surface energies, were 0.27 J/m² off (root mean square), but the 24 of a metal on a carbide, nitride or boride, mostly measured as liquid drops and then raised by 28% (the median by which the solid metals' calculated surface energies exceed their liquids' measured surface tensions), were 1.3 J/m² too high on average, and their differences hardly beat predicting none (1.15 against 1.26 J/m²). The work functions of 41 faces, nearly all of elements, were 0.31 eV off, and 0.11 eV too low on average. Works between other compounds, and the distance, are unchecked. About a fifth of the library was added after this comparison: most of its magnets, ordered alloys and semimetals, every crystal of over 24 atoms, and those with Pr, Nd or a noble gas.", "properties": {"work of separation": {"bar": "missed, with an error in a change of 1.18 J/m², against a bar of 0.45 and 1.44 for predicting no change", "least_change_taken_as_resolved": "1.45 J/m²"}, "contact potential": {"bar": "missed, with an error in a change of 0.41 eV, against a bar of 0.30 and 0.82 for predicting no change", "least_change_taken_as_resolved": "0.45 eV"}}}, "warnings": ["Nothing tests how far the two crystals would react in time, or whether this interface could be grown. Other faces, endings or oxygen contents can give very different values."], "substrate": {"formula": "BaAg5", "space_group": "P6/mmm", "lattice_lengths_A": [5.825, 5.825, 4.541], "face": "(10-10)", "cells_in_the_ending": 1, "outer_planes_before_relaxing": "Ag, Ag₂ at 0.8 Å, Ag at 1.7 Å", "on_the_relaxed_bare_face": "each element's outermost atom lies at a depth of 0.0 Å for Ag and 3.2 Å for Ba", "bare_work_function_eV": 4.15}, "film": {"formula": "Be", "space_group": "P6_3/mmc", "lattice_lengths_A": [2.261, 2.261, 3.574], "face": "(0001)", "cells_in_the_ending": 1, "outer_planes_before_relaxing": "Be, Be at 1.8 Å", "note": "The lattice lengths are the unstrained crystal's, and the bare levels the strained film's.", "bare_work_function_eV": 5.43}, "fit": "12 cells of Be(0001) on 2 of BaAg₅(10-10), with [11-20] along [0001], in 52.9 Å² and 108 atoms; the film is strained by +0.4% and −0.9% in the plane and +0.1% along its normal", "values": {"work_of_separation_J_per_m2": 1.92, "shortest_distance_across_A": 2.26, "contact_potential_eV": 1.27}, "standard_errors": {}, "definitions": {"work_of_separation_J_per_m2": "The energy to part the interface into two relaxed slabs, with the film still strained.", "shortest_distance_across_A": "The shortest distance between an atom of the substrate and one of the film.", "contact_potential_eV": "The film's work function less the substrate's, on the bare faces that join."}, "search": ["the learned potential PET-MAD, with D3's dispersion, relaxed 32 placings of 2 pairs of endings, and has a work of separation of 1.98 J/m² for this one", "BaAg₅ ends, before relaxing and in one cell of its face, in Ag, Ag₂ at 0.8 Å, Ag at 1.7 Å", "Be ends, before relaxing and in one cell of its face, in Be, Be at 1.8 Å"], "other_endings": ["in the same DFT with BaAg₅ ending in BaAg, Ag at 1.7 Å, Ag₂ at 2.5 Å, which ranks 0.08 J/m² behind: contact potential +2.65 eV and work of separation 1.85 J/m², with a bare work function of 2.78 eV for BaAg₅ and Be–Ag nearest across (its joined cell's furthest atom, of Ag, moved 0.27 Å)"], "bonding": "shortest distance across 2.26 Å (Be–Ag, the film's atom first); contacts within 1.17 times their covalent radii and 0.7 Å of both atoms' shortest: Be–Ag 34.0 per nm² at 2.26–2.81 Å", "structure": {"cell_A": [[4.541, 0.0, 0.0], [0.0, 11.65, 0.0], [0.0, 0.0, 38.4]], "symbols": "Ba Ag Ag Ag Ag Ag Ba Ag Ag Ag Ag Ag Ba Ag Ag Ag Ag Ag Ba Ag Ag Ag Ag Ag Ba Ag Ag Ag Ag Ag Ba Ag Ag Ag Ag Ag Be Be Be Be Be Be Be Be Be Be Be Be Be Be Be Be Be Be Be Be Be Be Be Be Be Be Be Be Be Be Be Be Be Be Be Be Be Be Be Be Be Be Be Be Be Be Be Be Be Be Be Be Be Be Be Be Be Be Be Be Be Be Be Be Be Be Be Be Be Be Be Be", "substrate_atoms": 36, "positions_from_the_learned_potential_A": [[0.0, 2.91, 7.2], [2.27, 11.65, 7.36], [4.54, 0.0, 9.02], [2.27, 1.48, 9.79], [2.27, 4.35, 9.79], [4.54, 2.91, 10.6], [0.0, 0.0, 12.31], [2.27, 2.91, 12.31], [0.0, 2.91, 13.99], [2.27, 4.37, 14.83], [2.27, 1.46, 14.83], [0.0, 5.82, 15.67], [0.01, 2.91, 17.23], [2.27, 11.65, 17.44], [0.0, 0.01, 19.22], [2.27, 1.42, 20.0], [2.27, 4.39, 19.93], [0.0, 2.89, 20.31], [0.0, 8.74, 7.2], [2.27, 5.82, 7.36], [4.54, 5.83, 9.02], [2.27, 7.3, 9.79], [2.27, 10.17, 9.79], [4.54, 8.74, 10.6], [0.0, 5.82, 12.31], [2.27, 8.74, 12.31], [0.0, 8.74, 13.99], [2.27, 10.19, 14.83], [2.27, 7.28, 14.83], [0.0, 11.65, 15.67], [4.53, 8.74, 17.23], [2.27, 5.82, 17.41], [0.0, 5.83, 19.27], [2.27, 7.26, 19.93], [2.27, 10.25, 20.02], [0.0, 8.76, 20.3], [1.13, 4.56, 31.2], [4.54, 3.93, 29.37], [1.14, 4.56, 27.59], [0.0, 3.93, 25.82], [1.14, 4.57, 24.04], [0.0, 4.0, 22.31], [2.27, 6.51, 31.2], [1.13, 5.87, 29.37], [2.27, 6.51, 27.59], [1.14, 5.87, 25.81], [2.27, 6.51, 24.02], [1.15, 5.87, 22.15], [3.4, 4.56, 31.2], [2.27, 3.93, 29.37], [3.41, 4.56, 27.59], [2.27, 3.93, 25.81], [3.4, 4.57, 24.04], [2.27, 3.93, 22.28], [4.54, 6.51, 31.2], [3.4, 5.87, 29.37], [0.0, 6.51, 27.59], [3.4, 5.87, 25.81], [0.0, 6.49, 24.01], [3.39, 5.87, 22.15], [1.13, 8.45, 31.2], [4.54, 7.81, 29.37], [1.14, 8.45, 27.59], [0.0, 7.81, 25.82], [1.14, 8.45, 24.05], [0.0, 7.77, 22.33], [2.27, 10.39, 31.2], [1.13, 9.75, 29.37], [2.27, 10.39, 27.59], [1.14, 9.76, 25.81], [2.27, 10.4, 24.04], [1.13, 9.76, 22.25], [3.4, 8.45, 31.2], [2.27, 7.81, 29.37], [3.41, 8.45, 27.59], [2.27, 7.81, 25.81], [3.4, 8.45, 24.05], [2.27, 7.84, 22.26], [4.54, 10.39, 31.2], [3.4, 9.75, 29.37], [0.0, 10.39, 27.59], [3.41, 9.76, 25.81], [0.0, 10.39, 24.02], [3.41, 9.76, 22.25], [1.13, 0.68, 31.2], [4.54, 0.05, 29.37], [1.14, 0.68, 27.59], [0.0, 0.05, 25.79], [1.14, 0.68, 24.01], [0.0, 0.05, 22.16], [2.27, 2.62, 31.2], [1.13, 1.99, 29.37], [2.27, 2.62, 27.59], [1.13, 1.99, 25.81], [2.27, 2.63, 24.03], [1.15, 1.98, 22.25], [3.4, 0.68, 31.2], [2.27, 0.05, 29.37], [3.41, 0.68, 27.59], [2.27, 0.05, 25.81], [3.4, 0.68, 24.01], [2.27, 0.04, 22.21], [4.54, 2.62, 31.2], [3.4, 1.99, 29.37], [0.0, 2.62, 27.59], [3.41, 1.99, 25.81], [0.0, 2.63, 24.04], [3.4, 1.98, 22.25]], "relaxed_positions_A": [[0.0, 2.91, 7.2], [2.27, 11.65, 7.36], [4.54, 0.0, 9.02], [2.27, 1.48, 9.79], [2.27, 4.35, 9.79], [4.54, 2.91, 10.6], [0.0, 0.0, 12.31], [2.27, 2.91, 12.31], [0.0, 2.91, 13.99], [2.27, 4.37, 14.83], [2.27, 1.46, 14.83], [0.0, 5.82, 15.67], [0.0, 2.91, 17.25], [2.27, 11.66, 17.43], [0.0, 0.01, 19.17], [2.27, 1.42, 20.06], [2.27, 4.44, 20.0], [-0.0, 2.92, 20.35], [0.0, 8.74, 7.2], [2.27, 5.82, 7.36], [4.54, 5.83, 9.02], [2.27, 7.3, 9.79], [2.27, 10.17, 9.79], [4.54, 8.74, 10.6], [0.0, 5.82, 12.31], [2.27, 8.74, 12.31], [0.0, 8.74, 13.99], [2.27, 10.19, 14.83], [2.27, 7.28, 14.83], [0.0, 11.65, 15.67], [4.54, 8.74, 17.25], [2.27, 5.83, 17.41], [0.0, 5.83, 19.18], [2.27, 7.25, 19.98], [2.27, 10.27, 20.07], [0.0, 8.77, 20.35], [1.13, 4.55, 31.26], [4.54, 3.91, 29.43], [1.14, 4.55, 27.65], [0.0, 3.92, 25.86], [1.15, 4.57, 24.09], [0.0, 4.0, 22.36], [2.27, 6.49, 31.26], [1.13, 5.86, 29.43], [2.27, 6.49, 27.65], [1.14, 5.87, 25.84], [2.27, 6.5, 24.05], [1.15, 5.88, 22.15], [3.4, 4.55, 31.26], [2.27, 3.91, 29.43], [3.41, 4.55, 27.65], [2.27, 3.92, 25.86], [3.39, 4.57, 24.09], [2.27, 3.93, 22.32], [4.54, 6.49, 31.26], [3.4, 5.86, 29.43], [0.0, 6.49, 27.65], [3.4, 5.87, 25.84], [0.0, 6.47, 24.04], [3.39, 5.88, 22.15], [1.13, 8.43, 31.26], [4.54, 7.8, 29.43], [1.14, 8.43, 27.65], [0.0, 7.81, 25.86], [1.14, 8.44, 24.08], [0.0, 7.77, 22.37], [2.27, 10.37, 31.26], [1.13, 9.74, 29.43], [2.27, 10.37, 27.65], [1.14, 9.75, 25.85], [2.27, 10.39, 24.07], [1.13, 9.78, 22.29], [3.4, 8.43, 31.26], [2.27, 7.8, 29.43], [3.41, 8.43, 27.65], [2.27, 7.81, 25.85], [3.4, 8.44, 24.08], [2.27, 7.84, 22.29], [4.54, 10.37, 31.26], [3.4, 9.74, 29.43], [0.0, 10.37, 27.65], [3.4, 9.75, 25.85], [0.0, 10.39, 24.06], [3.41, 9.78, 22.29], [1.13, 0.67, 31.26], [4.54, 0.03, 29.43], [1.14, 0.67, 27.65], [0.0, 0.04, 25.83], [1.13, 0.67, 24.05], [0.0, 0.05, 22.15], [2.27, 2.61, 31.26], [1.13, 1.97, 29.43], [2.27, 2.61, 27.65], [1.14, 1.98, 25.85], [2.27, 2.62, 24.07], [1.14, 1.99, 22.28], [3.4, 0.67, 31.26], [2.27, 0.03, 29.43], [3.41, 0.67, 27.65], [2.27, 0.04, 25.86], [3.41, 0.67, 24.05], [2.27, 0.05, 22.24], [4.54, 2.61, 31.26], [3.4, 1.97, 29.43], [0.0, 2.61, 27.65], [3.4, 1.98, 25.85], [0.0, 2.62, 24.08], [3.4, 1.99, 22.28]], "largest_force_eV_per_A": 0.024}, "run_times": ["structure search with the learned potential PET-MAD and D3 (108 atoms): 129 s on 16 vCPUs (AMD EPYC).", "r²SCAN+rVV10 relaxation of a slab in our DFT code, 5 runs (36 to 108 atoms): 64 to 277 s each on 16 vCPUs (AMD EPYC, Intel Xeon).", "r²SCAN+rVV10 single point of a slab in our DFT code, 5 runs (36 to 108 atoms): 43 to 446 s each on 16 vCPUs (AMD EPYC, Intel Xeon)."]}